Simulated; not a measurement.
{"formula": "Sr2Ga5Ge", "space_group": "Cmcm", "property": "orbital make-up of the electronic states", "method": {"name": "r²SCAN, with Löwdin's projections of the states", "program": "our DFT code", "known_error": "In our tests on 61 crystals, our DFT code and VASP agreed within 0.05 eV on a centre and 1 point on a share nine times in ten, but another choice of orbitals often changes a share by 10 to 60% of itself, and typically moves a centre by 0.1 eV, or by 0.3 for an early metal's d and 0.7 for a metal's p."}, "notes": ["Our DFT code projects the states on free atoms' orbitals, made orthogonal by Löwdin's method, and our own script averages over energy, so counts and shares are approximate.", "A shell's centre is the mean energy of the middle 80% of its filled states, over all its element's atoms, and its marks are the means around their 10% and 90% points. Its count includes its share of the bonds, so a formally empty shell has one too.", "Energies are from the Fermi level, and states are counted down to −17 eV. A shell may have gaps between its marks, so its centre is a mean and needn't be a level. Weight in a distant band can pull a mark far out, and the centre too.", "Densities of states are of both spins, and are converged to about 5%, except beside narrow peaks and in dips. Those at the Fermi level are averaged over about 0.1 eV, so beside a steep edge they take in its tail.", "The rest of the states lies in shells that aren't named, such as most elements' outer s, or in no orbital, as between the atoms. Most metals' empty p shells aren't projected on, so their neighbours' counts and shares take in part of that weight.", "The empty d shell of Sr is projected on for the shares, and not for the counts.", "The d shell of Sr is wide enough to take in part of the neighbours' states, so its weight at the Fermi level can be too high."], "structure": {"cell": {"a": 4.484, "b": 18.207, "c": 8.839}, "sites": [["Sr", "4a", 0, 0, 0], ["Sr", "4c", 0, 0.2042, 0.25], ["Ga", "4c", 0, 0.4287, 0.25], ["Ga", "8f", 0, 0.1791, 0.6097], ["Ga", "8f", 0, 0.3578, 0.5052], ["Ge", "4c", 0, 0.5687, 0.25]], "relaxed_in": "r²SCAN", "starting_structure": "a calculated one from the Alexandria database"}, "values": {"filled_shells": {"Ga 4s": {"electrons_per_atom": 1.1, "centre_eV": -6.68, "lower_mark_eV": -9.8, "upper_mark_eV": -2.6}, "Ga 4p": {"electrons_per_atom": 2.3, "centre_eV": -3.28, "lower_mark_eV": -8.2, "upper_mark_eV": -0.9}, "Ge 4s": {"electrons_per_atom": 1.4, "centre_eV": -8.72, "lower_mark_eV": -10.2, "upper_mark_eV": -4.1}, "Ge 4p": {"electrons_per_atom": 3.3, "centre_eV": -2.55, "lower_mark_eV": -6.2, "upper_mark_eV": -0.8}}, "states_at_the_fermi_level_per_eV_per_atom": 0.28, "mean_states_per_eV_per_atom_in_ranges_from_the_fermi_level": {"−1.5 to 0 eV": 0.35, "−0.3 to 0 eV": 0.24, "0 to 0.3 eV": 0.27, "0 to 1.5 eV": 0.35}, "shares_at_the_fermi_level_percent": {"Ga 4p": 48, "Sr 4d": 25, "Ge 4p": 12, "Ga 4s": 10, "Ge 4s": 2, "the rest": 4}, "states_at_the_fermi_level_per_eV_per_atom_of_its_element": {"Sr 4d": 0.28, "Ga 4s": 0.047, "Ga 4p": 0.21, "Ge 4s": 0.043, "Ge 4p": 0.26}}, "ground_state": {"method": "r²SCAN", "program": "our DFT code", "energy_above_hull_meV_per_atom": 52, "magnetic_order": "none"}, "notes_on_the_results": {"notes": ["Within 1.5 eV of the Fermi level the density of states, per eV and atom and averaged over about 0.1 eV, is highest (0.54) at the lower end of that range. Within 1.5 eV of the Fermi level it is lowest (0.21) at −0.35 eV."]}, "run_times": {"this_property": ["Our DFT code, r²SCAN single point with density of states, 2 runs (16 atoms, 256 k-points, 1,800-point k-mesh for the density of states): 95 s to 1.8 min each on 16 vCPUs (AMD EPYC).", "Of these, the runs added for the analysis of the shells (methods run: r²SCAN) used 25 vCPU-minutes.", "Of these, the runs added for the analysis of the Fermi level (methods run: r²SCAN) used 29 vCPU-minutes.", "A calculation may also rest on runs that weren't added for it."]}}